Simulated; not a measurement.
{"formula": "InAs", "space_group": "F-43m", "property": "point defect", "of": {"defect": "Zn on In's site"}, "method": {"name": "HSE06 supercell at one k-point, with the atoms relaxed from where r²SCAN+rVV10 left them after a search in PBEsol, and corrected for its size, with r²SCAN+rVV10's changes of energy in a larger supercell of 128 atoms", "program": "VASP 6.6.1, with our DFT code for the band gap and the permittivities, and pydefect 0.10.1 for the correction", "known_error": "Only two deep acceptors' levels were checked, which were 0.06 and 0.13 eV deeper than measured; those tests had no larger supercell and no relaxation in the hybrid."}, "notes": ["Charges from +1 to −1 were calculated, in a supercell of 54 atoms whose images lie 12.9 Å apart. There, at one mean-value k-point, away from Γ, VASP relaxed six defect structures with PBEsol, and then, with r²SCAN+rVV10, the best at each charge that the defect held. A relaxation stops, often at its first step in the second functional, once it is predicted to gain under 4 meV more in the first or 8 meV in the second, and that gain is counted. One that runs out of steps may have up to 50 meV left. The size correction (after Kumagai and Oba) uses a static permittivity of 14.9, from our DFT code's perturbation theory with r²SCAN. That functional gives this crystal a direct gap of only 0.15 eV, so the permittivity is a rough one, from a coarse k-mesh that avoids the points of high symmetry.", "Only the nearest neighbours are listed, so longer bonds may be left out.", "A shallow level's depth isn't the hybrid's own, since the model takes its mass and permittivity from the study in r²SCAN."], "caution": "Some of these results are doubtful; see the notes after them.", "structure": {"cell": {"a": 6.082}, "sites": [["In", "4a", 0, 0, 0], ["As", "4c", 0.25, 0.25, 0.25]], "relaxed_in": "r²SCAN+rVV10", "starting_structure": "a measured one from the Crystallography Open Database"}, "values": {"host_band_gap_eV": 0.43, "stable_charges": [0, -1], "transition_levels": [{"charges": "0/-1", "above_valence_band_eV": 0.02, "below_conduction_band_eV": 0.4, "kind": "shallow acceptor"}]}, "measured": ["Measured on InAs (zincblende, F-43m): defect level above the valence band 0.01 eV (for Zn, shallow acceptor).", "Measured on InAs (F-43m): defect level above the valence band 25 meV (for Zn, acceptor)."], "ground_state": {"method": "r²SCAN+rVV10", "program": "our DFT code", "energy_above_hull_meV_per_atom": 0, "magnetic_order": "none"}, "notes_on_the_results": {"notes": ["VASP then relaxed the perfect cell and two of the defect's structures in HSE06, on the same lattice but without dispersion forces. The perfect cell's atoms hardly moved. The valence-band top is the perfect cell's highest level, moved by r²SCAN's step from its k-point to the true top, and the gap of 0.4 eV is HSE06's by our DFT code.", "With r²SCAN+rVV10, VASP also relaxed the states that are stable or nearly so in a larger supercell, of 128 atoms whose images lie 17.2 Å apart, and corrected them likewise. That changed their energies by −0.01 eV at −1. HSE06 wasn't run in that cell, and its energies at those charges are given the same changes.", "As the Fermi level rises through the gap, the defect's charge goes from 0 to −1. (0/−1) is shallow: no deeper state of its hole was found, and a hydrogen-like model with a calculated band mass of 0.37 free-electron masses binds it by roughly 0.023 eV. No positive state was found to be stable in the gap.", "Counting from the valence-band top, the study from r²SCAN+rVV10's energies, in the same gap, has (0/−1) shallow, about 0.023 eV from the valence-band top by a hydrogen-like model.", "At a charge of −1, it has 4 As at 2.49 Å, where In had 4 As at 2.63 Å.", "In HSE06 some of the charge is in a band at a charge of 0, so that state is left out.", "The defect's own relaxation in HSE06 gained 0.03 eV at −1.", "These further numbers aren't settled. A state at a charge of 0 isn't counted, since some of the charge is in a band. If it is counted, then by HSE06's own states, at 0 and −1, (0/−1) lies 0.15 eV above the valence-band top. The energy of so spread a hole depends on the cell. At its one k-point, the perfect crystal's highest filled level lies 0.09 eV below the valence-band top, and the hole gains up to 0.09 eV by exchange with itself.", "The remaining notes are on the crystal's structure and ground state.", "In r²SCAN+rVV10, a gap as narrow as this crystal's is often half the real one, or less."]}, "run_times": {"this_property": ["Our DFT code, r²SCAN single point, 2 runs (2 atoms): 2 s (6×6×6 k-mesh) and 6 s (9×9×9 k-mesh) on 4 vCPUs (AMD EPYC 9R45).", "Our DFT code, r²SCAN single point with band energies, 4 runs (2 atoms, 7×7×7 k-mesh): from 3 s (bands at 2 k-points) to 5 s (bands at 4 k-points) on 4 vCPUs, summing to 16 s.", "Our DFT code, HSE06 single point with band energies, 2 runs (2 atoms, 7×7×7 k-mesh): 5 s (bands at 1 k-point) and 17 s (bands at 2 k-points) on 16 vCPUs (AMD EPYC).", "Our DFT code, r²SCAN DFPT permittivity and Born charges with their ground state (2 atoms, 5×5×5 k-mesh): 16 s on 4 vCPUs (Intel Xeon Platinum 8488C).", "Our DFT code, r²SCAN DFPT Γ-point phonons with their ground state (2 atoms, 5×5×5 k-mesh): 31 s on 4 vCPUs (Intel Xeon Platinum 8259CL).", "pydefect, finite-size charge corrections, 7 runs: 2 to 3 s each on 4 vCPUs, summing to 16 s.", "Its runs, timed or not, include those on the perfect crystal, and the semilocal search for the defect's structures."]}}